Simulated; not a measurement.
{"formula": "CaSO4", "space_group": "Pnma", "property": "electric field gradients and quadrupole couplings", "method": {"name": "r²SCAN", "program": "dft", "known_error": "In our tests on 74 crystals, 83 quadrupole couplings of various elements lay typically 10% from the measured ones, and within 25% four times in five, though small ones can be far off."}, "notes": ["The gradients are for atoms at rest. Vzz is the tensor's principal value of largest size. A coupling is the size of eQVzz/h, for the isotope's tabulated quadrupole moment Q (Stone, IAEA, INDC(NDS)-0833, 2021). A site's number counts its element's sites in the structure's order.", "The remaining notes are on the crystal's structure and ground state.", "The gap in r²SCAN is typically 20 to 30% too narrow, by our tests."], "values": {"sites": {"Ca": {"Vzz_1e21_V_per_m2": -2.94, "asymmetry": 0.52, "isotope": "43Ca", "quadrupole_coupling_size_MHz": 2.9, "highest_NQR_line_MHz": 0.604}, "S": {"Vzz_1e21_V_per_m2": -0.38, "asymmetry": 0.24, "isotope": "33S", "quadrupole_coupling_size_MHz": 0.645, "highest_NQR_line_MHz": 0.326}, "O1": {"Vzz_1e21_V_per_m2": 13.1, "asymmetry": 0.07, "Vzz_axis": "towards a neighbouring S", "isotope": "17O", "quadrupole_coupling_size_MHz": 8.12, "highest_NQR_line_MHz": 2.43}, "O2": {"Vzz_1e21_V_per_m2": 13.3, "asymmetry": 0.04, "Vzz_axis": "towards a neighbouring S", "isotope": "17O", "quadrupole_coupling_size_MHz": 8.21, "highest_NQR_line_MHz": 2.46}, "O3": {"Vzz_1e21_V_per_m2": 13.2, "asymmetry": 0.02, "Vzz_axis": "towards a neighbouring S", "isotope": "17O", "quadrupole_coupling_size_MHz": 8.15, "highest_NQR_line_MHz": 2.44}}}, "structure": {"cell": {"a": 7.811, "b": 5.3, "c": 6.826}, "sites": [["Ca", "4c", 0.1924, 0.25, 0.1786], ["S", "4c", 0.0529, 0.25, 0.6772], ["O", "4c", 0.1991, 0.25, 0.54], ["O", "4c", 0.3884, 0.25, 0.9251], ["O", "8d", 0.0637, 0.0208, 0.8029]], "relaxed_in": "r²SCAN", "starting_structure": "a calculated one from the Materials Project"}, "ground_state": {"method": "r²SCAN", "program": "dft", "energy_above_hull_meV_per_atom": 44, "magnetic_order": "none"}, "notes_on_the_results": {"notes": ["By Löwdin's projections, O1's p orbital along the axis of Vzz holds 1.45 electrons, and the two across it 1.78 each on average; O2's p orbital along the axis of Vzz holds 1.46 electrons, and the two across it 1.79 each on average; O3's p orbital along the axis of Vzz holds 1.44 electrons, and the two across it 1.78 each on average. These counts move charge from anions to cations, so they compare only between sites with like neighbours, and to about 0.03 electron. In our tests such counts followed large changes of a gradient, but not always those of about 10%.", "The remaining notes are on the crystal's structure and ground state.", "The crystal lies 44 meV per atom above another structure of this formula, a measured one (COD 9017811) in space group Cmcm."]}, "run_times": {"this_property": ["r²SCAN single point with electric field gradients (24 atoms, 144 k-points): 6 s on 16 vCPUs (AMD EPYC).", "r²SCAN single point (24 atoms, 144 k-points): 10 s on 16 vCPUs (AMD EPYC).", "Together these used 4.3 vCPU-minutes."]}}